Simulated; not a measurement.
{"formula": "RbTlAgBr6", "space_group": "C2", "property": "magnetic ordering temperature, exchange couplings and magnons", "method": {"name": "r²SCAN+rVV10 fit to collinear orders' energies, with a classical Monte Carlo", "program": "The DFT code and UppASD 6.0.2", "known_error": "Our tests had too few crystals with such spins to give its error."}, "notes": ["The couplings are from the energies of collinear orders, with the relaxed crystal held. 12 runs were made, in cells of up to 36 atoms. The k-meshes have 18 to 40 points.", "The Curie–Weiss temperature is much rougher than an ordering temperature, and can have the wrong sign where couplings compete.", "With the same couplings, quantum spins S would have mean-field and Curie–Weiss temperatures (S + 1)/S times as large as these classical ones.", "The values leave out spin–orbit coupling.", "The remaining notes are on the crystal's structure and ground state.", "Without a U, the gap in r²SCAN+rVV10 of a compound with moments on an open d shell can be several times too narrow.", "r²SCAN+rVV10 can choose the wrong magnetic order, or give one to a crystal that really has none."], "caution": "Some of these results are doubtful; see the notes after them.", "values": {"neel_temperature_K": null}, "structure": {"cell": {"a": 7.6, "b": 11.614, "c": 7.209, "beta": 96.71}, "sites": [["Rb", "2a", 0, 0, 0], ["Tl", "2b", 0, 0.34, 0.5], ["Ag", "2b", 0, 0.69, 0.5], ["Br", "4c", 0.1142, 0.5276, 0.7308], ["Br", "4c", 0.1876, 0.2071, 0.7495], ["Br", "4c", 0.195, 0.8421, 0.6948]], "relaxed_in": "r²SCAN+rVV10", "starting_structure": "a calculated one from the Alexandria database"}, "ground_state": {"method": "r²SCAN+rVV10", "program": "dft", "energy_above_hull_meV_per_atom": 59, "magnetic_order": "antiferromagnetic"}, "notes_on_the_results": {"notes": ["The fit is too poor for any of the figures below to be given as a value. Such a misfit comes from couplings of more than two spins, from orbitals that are filled differently in different orders, or from longer couplings than could be fitted.", "They are fitted to E = −Σ J e·e over pairs of unit vectors, so a positive J favours parallel spins. There are 3 couplings, out to 7.6 Å, which take in those of longer bonds. Of the couplings, 2 are too small to tell from none, and taken as none. The fit misses the energies by 0.57 meV per spin, where those energies span 3.7 meV per spin. The spins are Ag 1.0 μB, as their shares of the net moment when all are parallel. Divalent silver is like divalent copper, for which KCuF₃ came out over four times too warm, and it has hardly been tested here.", "The chief couplings in meV, each with the first atom's number of such neighbours and how their spins lie: Ag–Ag −0.81 (4 at 6.94 Å, opposed).", "All of one atom's couplings add up to: Ag +3.26 meV. In such a sum each counts as positive where it favours this order. In the model, parallel spins lie 3.3 meV per spin above this order, with the structure held.", "In the model this order is stable against every small turn, so no spiral, canting or other order lies lower.", "In a classical Monte Carlo (UppASD) it orders at 5.2 K, against 13 K in mean field. In one direction its order has next to no stiffness, since its layers or chains are hardly coupled or since couplings cancel, and a lone layer or chain of such spins never quite orders. So the Monte Carlo's figure is only an estimate: the temperature at which the order spreads across the finite sample that was simulated, or across one of its layers. Whether and where the real crystal orders would depend on its anisotropy and on quantum fluctuations, which are left out. The Curie–Weiss temperature is −13 K for these classical spins.", "Magnons, by UppASD's linear spin-wave theory without anisotropy: their band is 6.5 meV wide, and long waves travel at 5.7 km/s in the fastest direction. The long waves' speed in the slowest direction couldn't be settled."]}, "run_times": {"this_property": ["r²SCAN+rVV10 single point, 12 runs (spin-polarised): from 10 s (18 atoms, 36 k-points) to 51 s (36 atoms, 18 k-points) on 16 vCPUs, summing to 5.2 min.", "UppASD, classical Heisenberg Monte Carlo temperature scan with the model's ground state and spin waves (2 spins and 4 couplings per cell, supercells of some thousands of spins): 22 s on 16 vCPUs (AMD EPYC).", "Together these used 90 vCPU-minutes."]}}